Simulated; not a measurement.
{"material": "amorphous Y₀.₆Si₀.₄O₁.₇ on Ga₂AsP", "family": "amorphous insulators on silicon, germanium and other cubic channels", "design": {"channel": "Ga2AsP", "host": "Y", "guest": "Si", "share": 0.4, "nitrogen": 0}, "what": "one cell of amorphous Y₀.₆Si₀.₄O₁.₇", "formula": "Y24O68Si16", "method": "Quenched from the melt with the learned potential PET-MAD, which also gave the vibrations, and relaxed with its cell in r²SCAN (our DFT code). The gap with vibrations is from one snapshot, so its difference from the gap at rest is noisy. A gap is at Γ. It passes over one filled level for every 20 anions, and up to as many empty ones that are spread over fewer than ten atoms. The optical permittivity is from r²SCAN in VASP.", "check_against_measurements": {"summary": "This method failed its check, against internal photoemission from one group on 12 channels and photoemission from seven groups on silicon. Between channels, a change in the insulator's conduction edge over the channel's valence edge was 0.68 eV off (root mean square), where 0.5 was allowed and predicting no change gives 0.70. A change of insulator was 0.69 eV off for electrons, against 0.64, and 0.87 for holes, against 0.92. Without silica, both were about twice as far off as predicting no change. Against internal photoemission, the conduction edges of insulators other than silica lay 0.5 eV too low on silicon, on average, and 0.5 eV too high on germanium. Barriers for holes were 0.7 eV too high on average, and Al₂O₃'s and HfO₂'s on silicon 0.9 to 2.3 eV too high. Nine of the alloy channels weren't compared, SiGe among them. The channel's gap, which the barrier for electrons subtracts, is unchecked, as are the density, the permittivity and the bonds.", "properties": {}}, "caveats": ["By our own rule, a cell is partly crystallised if its cations' strongest Bragg peak is over half a perfect crystal's. Glassy ones have 0.15 to 0.4 of it, and some lie between.", "The hybrid's gaps of these glasses can miss those of real films by about 2 eV either way. Silica's is 9.9 eV against a measured 8.9 (Afanas'ev and Stesmans, 2000)."], "quench_ps": 13.8, "partly_crystallised": false, "density_g_cm3": 4.088, "optical_permittivity_zz": 3.155, "gap_ev": {"r2scan": 4.958, "hse06": 6.014, "dielectric_dependent_pbe0": 7.389, "dielectric_dependent_pbe0_with_vibrations": 7.068}, "cations": {"Si": {"anions_around": 4.0, "median_bond_angstrom": 1.621}, "Y": {"anions_around": 6.583, "median_bond_angstrom": 2.297}}, "largest_force_left_ev_angstrom": 0.032, "structure_from_learned_potential": {"lattice_angstrom": [[11.471, 0.0, 0.0], [0.0, 11.471, 0.0], [0.0, 0.0, 11.471]], "sites_fractional": [["Y", 0.7149, 0.3385, 0.0781], ["Si", 0.0964, 0.043, 0.056], ["Y", 0.3557, 0.9769, 0.1844], ["O", 0.943, 0.2137, 0.8063], ["Si", 0.6072, 0.7122, 0.729], ["O", 0.7222, 0.4155, 0.4883], ["Si", 0.6269, 0.8338, 0.2394], ["Y", 0.2064, 0.3811, 0.7367], ["O", 0.3555, 0.0282, 0.829], ["O", 0.3396, 0.1455, 0.524], ["O", 0.1695, 0.9974, 0.9443], ["Y", 0.4965, 0.6948, 0.4788], ["O", 0.9573, 0.5712, 0.7521], ["O", 0.9197, 0.5862, 0.2362], ["O", 0.2047, 0.5587, 0.8416], ["O", 0.2883, 0.3256, 0.1182], ["Y", 0.8882, 0.4377, 0.3809], ["O", 0.6579, 0.3109, 0.9016], ["Si", 0.6262, 0.4204, 0.3791], ["Y", 0.512, 0.56, 0.092], ["Si", 0.9644, 0.7541, 0.4929], ["Si", 0.8787, 0.1126, 0.3831], ["O", 0.7204, 0.9815, 0.6966], ["O", 0.2674, 0.3959, 0.3992], ["Y", 0.797, 0.6779, 0.1205], ["O", 0.3692, 0.8963, 0.0184], ["O", 0.3682, 0.2719, 0.8159], ["Si", 0.421, 0.1524, 0.8679], ["Y", 0.5259, 0.9551, 0.7133], ["O", 0.537, 0.0311, 0.4822], ["O", 0.8938, 0.2511, 0.4042], ["O", 0.94, 0.6067, 0.5044], ["O", 0.711, 0.1645, 0.1488], ["O", 0.3579, 0.45, 0.6537], ["O", 0.2613, 0.812, 0.8326], ["Y", 0.7399, 0.1473, 0.8175], ["O", 0.9147, 0.0505, 0.5057], ["Y", 0.9554, 0.2095, 0.6092], ["O", 0.0155, 0.9378, 0.1045], ["Y", 0.084, 0.9419, 0.3033], ["Y", 0.8338, 0.0204, 0.1091], ["O", 0.5134, 0.7869, 0.8078], ["O", 0.5397, 0.5926, 0.6977], ["O", 0.4234, 0.1646, 0.01], ["O", 0.7154, 0.4418, 0.2713], ["Y", 0.5253, 0.4051, 0.7923], ["Y", 0.3653, 0.6456, 0.7752], ["O", 0.4285, 0.5198, 0.9252], ["O", 0.8925, 0.3562, 0.9813], ["O", 0.8774, 0.8093, 0.5897], ["O", 0.324, 0.6148, 0.1291], ["Y", 0.592, 0.1255, 0.2977], ["O", 0.5145, 0.3592, 0.119], ["O", 0.3295, 0.6947, 0.5936], ["O", 0.106, 0.7549, 0.513], ["O", 0.944, 0.8204, 0.371], ["O", 0.0123, 0.1559, 0.0219], ["O", 0.1495, 0.6161, 0.2831], ["O", 0.1521, 0.254, 0.6043], ["O", 0.6329, 0.8038, 0.3782], ["O", 0.7491, 0.0575, 0.3676], ["Si", 0.7022, 0.3522, 0.617], ["O", 0.6974, 0.5367, 0.0296], ["O", 0.0345, 0.8254, 0.7745], ["Si", 0.3975, 0.012, 0.4877], ["Y", 0.1891, 0.8559, 0.6514], ["Y", 0.2423, 0.474, 0.006], ["O", 0.7686, 0.2304, 0.6381], ["O", 0.3519, 0.6824, 0.3492], ["O", 0.7555, 0.86, 0.1809], ["O", 0.182, 0.0778, 0.165], ["O", 0.5594, 0.2972, 0.377], ["O", 0.0509, 0.4112, 0.2532], ["Si", 0.9837, 0.5263, 0.6214], ["Y", 0.8494, 0.8557, 0.7917], ["Y", 0.0672, 0.6868, 0.8904], ["Y", 0.7419, 0.9223, 0.5097], ["O", 0.1168, 0.3363, 0.9101], ["O", 0.4088, 0.1712, 0.2295], ["O", 0.529, 0.5152, 0.4162], ["O", 0.8896, 0.6938, 0.9585], ["O", 0.0863, 0.5664, 0.0688], ["O", 0.5645, 0.3211, 0.6237], ["O", 0.7229, 0.446, 0.7188], ["O", 0.5469, 0.12, 0.8127], ["O", 0.3732, 0.9297, 0.5998], ["Si", 0.1938, 0.1376, 0.5349], ["Si", 0.2898, 0.9276, 0.9114], ["Si", 0.2681, 0.691, 0.2355], ["Y", 0.4126, 0.3392, 0.5066], ["O", 0.5954, 0.7123, 0.1711], ["O", 0.9487, 0.0734, 0.2682], ["O", 0.2241, 0.8225, 0.2124], ["O", 0.9335, 0.4022, 0.5788], ["O", 0.123, 0.5127, 0.6142], ["O", 0.1422, 0.1358, 0.4037], ["Si", 0.0506, 0.5455, 0.2031], ["Si", 0.4135, 0.2593, 0.1179], ["O", 0.8101, 0.0003, 0.9214], ["O", 0.7304, 0.698, 0.7915], ["Si", 0.993, 0.2687, 0.9288], ["Y", 0.2273, 0.5826, 0.4756], ["Y", 0.1864, 0.2734, 0.2782], ["Y", 0.8073, 0.5258, 0.8655], ["O", 0.3267, 0.9673, 0.3766], ["O", 0.544, 0.9467, 0.2198], ["O", 0.1443, 0.0296, 0.6061], ["O", 0.6106, 0.7907, 0.6083]]}, "structure_after_r2scan": {"lattice_angstrom": [[11.9, 0.183, 0.291], [0.183, 10.922, -0.097], [0.291, -0.097, 11.483]], "sites_fractional": [["Y", 0.7102, 0.3397, 0.0837], ["Si", 0.0993, 0.0453, 0.057], ["Y", 0.355, 0.9834, 0.1942], ["O", 0.9348, 0.2135, 0.8042], ["Si", 0.6016, 0.7025, 0.7206], ["O", 0.726, 0.4185, 0.4819], ["Si", 0.6239, 0.8431, 0.2302], ["Y", 0.2057, 0.3722, 0.7317], ["O", 0.369, 0.0275, 0.8459], ["O", 0.3392, 0.1443, 0.52], ["O", 0.176, 0.0058, 0.9415], ["Y", 0.4721, 0.7341, 0.4607], ["O", 0.9479, 0.563, 0.7542], ["O", 0.9261, 0.5877, 0.2312], ["O", 0.2068, 0.5523, 0.8358], ["O", 0.2931, 0.3326, 0.1308], ["Y", 0.8925, 0.4471, 0.3815], ["O", 0.6677, 0.3164, 0.9068], ["Si", 0.6347, 0.4421, 0.3769], ["Y", 0.5032, 0.5726, 0.079], ["Si", 0.9633, 0.7622, 0.4945], ["Si", 0.8774, 0.1147, 0.3826], ["O", 0.7117, 0.9744, 0.7045], ["O", 0.2743, 0.4014, 0.4043], ["Y", 0.7877, 0.6601, 0.1278], ["O", 0.3568, 0.8887, 0.0301], ["O", 0.35, 0.2831, 0.859], ["Si", 0.4182, 0.1589, 0.8903], ["Y", 0.5251, 0.9626, 0.7178], ["O", 0.5442, 0.0412, 0.5136], ["O", 0.9071, 0.2552, 0.4024], ["O", 0.9568, 0.608, 0.5053], ["O", 0.7165, 0.1595, 0.1562], ["O", 0.3649, 0.4299, 0.6639], ["O", 0.2671, 0.8121, 0.8303], ["Y", 0.7408, 0.1478, 0.8131], ["O", 0.9324, 0.041, 0.4894], ["Y", 0.9618, 0.2012, 0.6066], ["O", 0.0267, 0.9303, 0.1025], ["Y", 0.0663, 0.9352, 0.3072], ["Y", 0.8439, 0.0148, 0.0987], ["O", 0.5091, 0.7848, 0.8027], ["O", 0.5379, 0.5765, 0.701], ["O", 0.4311, 0.1579, 0.032], ["O", 0.7243, 0.4712, 0.2696], ["Y", 0.5244, 0.3877, 0.7871], ["Y", 0.3651, 0.6375, 0.7658], ["O", 0.4278, 0.5188, 0.9182], ["O", 0.8863, 0.3601, 0.9853], ["O", 0.8744, 0.8118, 0.5963], ["O", 0.3169, 0.6201, 0.1169], ["Y", 0.5985, 0.1225, 0.3022], ["O", 0.513, 0.3673, 0.1244], ["O", 0.316, 0.6903, 0.5853], ["O", 0.0988, 0.7813, 0.5023], ["O", 0.9273, 0.8143, 0.3719], ["O", 0.0049, 0.1516, 0.0186], ["O", 0.144, 0.6267, 0.276], ["O", 0.1465, 0.2608, 0.5823], ["O", 0.6278, 0.8293, 0.3708], ["O", 0.7472, 0.0762, 0.3905], ["Si", 0.7026, 0.3411, 0.6041], ["O", 0.6857, 0.5381, 0.0268], ["O", 0.0324, 0.8121, 0.7774], ["Si", 0.4134, 0.0105, 0.5008], ["Y", 0.1835, 0.8512, 0.6606], ["Y", 0.2534, 0.4615, 0.9937], ["O", 0.7754, 0.216, 0.6235], ["O", 0.343, 0.6725, 0.339], ["O", 0.7518, 0.858, 0.1714], ["O", 0.1785, 0.0901, 0.1612], ["O", 0.5734, 0.3134, 0.3611], ["O", 0.0606, 0.4117, 0.262], ["Si", 0.988, 0.5227, 0.6228], ["Y", 0.8444, 0.8394, 0.7943], ["Y", 0.0518, 0.6637, 0.8916], ["Y", 0.7357, 0.9187, 0.5136], ["O", 0.1052, 0.3321, 0.8999], ["O", 0.4075, 0.1831, 0.2524], ["O", 0.5352, 0.5367, 0.4237], ["O", 0.8754, 0.6854, 0.9584], ["O", 0.0937, 0.5569, 0.065], ["O", 0.5702, 0.3102, 0.6082], ["O", 0.7171, 0.4302, 0.7136], ["O", 0.5379, 0.1497, 0.8147], ["O", 0.3772, 0.9254, 0.6094], ["Si", 0.1987, 0.1316, 0.5296], ["Si", 0.2926, 0.9241, 0.9181], ["Si", 0.2634, 0.6943, 0.2303], ["Y", 0.4252, 0.3521, 0.4957], ["O", 0.5877, 0.7131, 0.1762], ["O", 0.9362, 0.0688, 0.2605], ["O", 0.2258, 0.8374, 0.2287], ["O", 0.936, 0.3993, 0.5768], ["O", 0.1232, 0.515, 0.6184], ["O", 0.1643, 0.1049, 0.3966], ["Si", 0.0551, 0.5457, 0.2001], ["Si", 0.4165, 0.2664, 0.1354], ["O", 0.8115, 0.0001, 0.9154], ["O", 0.7201, 0.6889, 0.7813], ["Si", 0.9855, 0.2678, 0.9256], ["Y", 0.2138, 0.5883, 0.4657], ["Y", 0.194, 0.2724, 0.2876], ["Y", 0.7916, 0.5114, 0.8606], ["O", 0.3894, 0.9368, 0.3837], ["O", 0.5448, 0.9596, 0.1987], ["O", 0.1464, 0.0355, 0.6179], ["O", 0.6045, 0.7816, 0.5988]]}, "run_times": ["r²SCAN and HSE06 on the channel's crystal in our DFT code (8 atoms): 49 s on 16 vCPUs (AMD EPYC).", "melt, quench and vibrations of the glass with PET-MAD, 6 runs (108 atoms): 786 to 2,354 s each on 4 vCPUs (AMD EPYC, Intel Xeon).", "r²SCAN relaxation of the glass in our DFT code, 6 runs (108 atoms): 112 to 362 s each on 16 vCPUs (AMD EPYC, Intel Xeon).", "levels of the glass in our DFT code, once with HSE06 and twice with dielectric-dependent PBE0, 6 runs (108 atoms): 221 to 355 s each on 16 vCPUs (AMD EPYC, Intel Xeon).", "melt and quench of the insulator on the channel with PET-MAD, 10 runs (227 atoms): 873 to 2,017 s each on 16 vCPUs (AMD EPYC).", "r²SCAN relaxation of the stack in our DFT code, 10 runs (227 atoms): 156 to 413 s each on 16 vCPUs (AMD EPYC, Intel Xeon)."]}